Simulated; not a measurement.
{"formula": "CuFeAu2O6", "space_group": "C2/c", "property": "relaxed structure and formation energy", "method": {"name": "r²SCAN+U (U = 2.5 eV on Fe)", "program": "our DFT code", "known_error": "On oxides and halides with a U in our tests, it missed measured formation enthalpies by 0.03 eV per atom and volumes by 1% on average. Its competing phases and elements may have used any of our builds. Put on one zero, their energies agreed within 0.13 meV per atom in nine of ten, but about one magnetic run in fifty ended in another state."}, "notes": ["A learned potential took the relaxation's first steps, and DFT finished it. No distortion of lower symmetry was looked for, except any that an order of spins or orbitals brings, so the crystal may be unstable against one.", "The values with spin–orbit coupling rest on a further run, with no atom moved and the spins started along c. All the others leave it out. In our tests on six compounds, our DFT code and VASP differed by 0.01 eV per atom on average in the coupling's effect on the formation energy.", "The hull is built from a list of measured and predicted phases of these elements, in the same method. Most of those were relaxed by a learned potential and then loosely by DFT, which in a few left the potential's cell as it was.", "The energies of the metals with a U, and of O₂, F₂ and Cl₂, each have a shift that is fitted to measured formation enthalpies.", "A label such as O1 counts that element's sites, in the structure's order.", "The formation energy is relative to fcc Cu, Fe's fitted energy, fcc Au and O₂'s fitted energy.", "Our list of phases has no other structure of this formula, so none was compared.", "r²SCAN binds monovalent Cu in oxides too weakly against divalent Cu and the metal, by about 0.1 eV for each Cu atom in our test against measurement. So it makes Cu₂O unstable against CuO and Cu, though the real one is stable.", "r²SCAN+U can choose the wrong magnetic order, or give one to a crystal that really has none."], "caution": "Some of these results are doubtful; see the notes after them.", "structure": {"cell": {"a": 9.845, "b": 9.441, "c": 4.98, "beta": 90.26}, "sites": [["Cu", "4e", 0, 0.0912, 0.25], ["Fe", "4e", 0, 0.5963, 0.25], ["Au", "8f", 0.2486, 0.1516, 0.7658], ["O", "8f", 0.1091, 0.0524, 0.5596], ["O", "8f", 0.1074, 0.2487, 1.0023], ["O", "8f", 0.11, 0.444, 0.4434]], "relaxed_in": "r²SCAN+U (U = 2.5 eV on Fe)", "before_relaxation": {"source": "a calculated one from the Alexandria database", "space_group": "C2/c", "cell": {"a": 10.015, "b": 9.703, "c": 5.015, "beta": 91.41}, "sites": [["Cu", "4e", 0, 0.0934, 0.25], ["Fe", "4e", 0, 0.5938, 0.25], ["Au", "8f", 0.2487, 0.1519, 0.7605], ["O", "8f", 0.1102, 0.0529, 0.5462], ["O", "8f", 0.1097, 0.2528, 0.9881], ["O", "8f", 0.1095, 0.4434, 0.4441]]}}, "values": {"formation_energy_eV_per_atom": -0.622, "energy_above_hull_meV_per_atom": 104, "band_gap_eV": 0.19, "gap_is_direct": false, "least_direct_gap_eV": 0.28, "density_g_per_cm3": 8.74, "volume_Å3_per_atom": 11.57, "magnetic_order": "antiferromagnetic", "kind_of_order_is_decided_in_this_method": true, "net_moment_μB_per_formula_unit": 0.0, "formation_energy_with_spin_orbit_eV_per_atom": -0.643, "band_gap_with_spin_orbit_eV": 0.18, "dimensions_of_bonding": 3, "is_polar": false, "nearest_neighbours_Å": {"Cu–O": 1.91, "Fe–O": 1.91, "Au–O": 1.95}, "neighbours": {"Cu": "6 O (2 at 1.91, 2 at 1.97 and 2 at 2.21 Å) [CuO₆ octahedron, uneven bonds, angles 78 to 108°]", "Fe": "6 O (2 at 1.91, 2 at 2.04 and 2 at 2.20 Å) [FeO₆ octahedron, uneven bonds, angles 78 to 108°]", "Au": "6 O (4 at 1.95 to 2.05 and 2 at 2.78 to 2.80 Å) [AuO₄ square]", "O1": "2 Cu at 1.91 and 1.97 Å and 2 Au at 1.95 and 2.78 Å", "O2": "2 Au at 2.04 and 2.05 Å, 1 Fe at 2.20 Å and 1 Cu at 2.21 Å", "O3": "2 Fe at 1.91 and 2.04 Å and 2 Au at 1.96 and 2.80 Å"}, "shortest_distances_of_other_pairs_Å": {"Au–Au": 2.98, "Cu–Cu": 3.03, "Fe–Fe": 3.08, "Cu–Au": 3.35, "Fe–Au": 3.41, "Cu–Fe": 3.86}, "lowest_mixture_of_other_formulas": [{"formula": "FeAu3O6", "space_group": "C2/m", "share_of_atoms": 0.667, "formation_energy_eV_per_atom": -0.613, "structure_is_by_analogy": true}, {"formula": "Cu3O4", "space_group": "P2_1/c", "share_of_atoms": 0.233, "formation_energy_eV_per_atom": -0.753, "structure_is_by_analogy": true}, {"formula": "Fe2O3", "space_group": "R-3c", "share_of_atoms": 0.083, "formation_energy_eV_per_atom": -1.703, "structure_is_from": "the Materials Project"}, {"formula": "O2", "share_of_atoms": 0.017}], "energy_above_that_mixture_meV_per_atom": 104}, "notes_on_the_results": {"notes": ["Through its 6 O, Cu shares edges with 2 Cu and 4 Au, and corners with 2 Fe and 4 Au. Through its 6 O, Fe shares edges with 2 Fe and 4 Au, and corners with 2 Cu and 4 Au. Through its 6 O, Au shares edges with 2 Cu, 2 Fe and 3 Au, and corners with 2 Cu and 2 Fe.", "Occupations of the d shells' natural orbitals, out of 1 for each spin, with U = 2.5 eV on Fe: Fe, majority 1.00, 0.99 × 3, 0.98 and minority 0.29, 0.24, 0.12, 0.09, 0.08.", "The electrons with a U may settle in several states, and this is the lowest that a search found in this cell.", "The band gap is indirect, from a point near k = (0.03, 0, 0.31) to a point near k = (0.28, 0.56, −0.25). The least direct gap lies at a point near k = (0.05, 0, −0.31). Here k is in the reciprocal axes of the conventional cell.", "Spin–orbit coupling changes the gap by at most a third, and on average narrows the direct gaps by under a third of the least one, so the bands are taken not to be inverted by it.", "The crystal has moments on Cu, which has no U, and in our tests on such compounds so narrow a gap in r²SCAN+U was typically a seventh of HSE06's."]}, "run_times": {"relaxation_and_ground_state": ["The learned potential PET-OMat, first guess at the structure, which DFT may not use (20 atoms): 19 s on 4 vCPUs (Intel Xeon).", "Our DFT code, r²SCAN+U single point, 5 runs (20 atoms, spin-polarised): from 16 s (24 k-points, light settings) to 76 s (40 k-points) on 4 vCPUs (AMD EPYC), summing to 2.6 min.", "Our DFT code, r²SCAN+U single point, 15 runs: from 11 s (20 atoms, 128 k-points, light settings) to 44 s (20 atoms, 384 k-points, spin-polarised) on 16 vCPUs (AMD EPYC), summing to 6.1 min.", "Our DFT code, r²SCAN+U search for the lowest filling of the orbitals, 2 runs (20 atoms, 12 k-points, spin-polarised, light settings): 17 s to 4.0 min each on 4 vCPUs (AMD EPYC).", "Our DFT code, r²SCAN+U relaxation, 2 runs (20 atoms, spin-polarised): 38 s (72 k-points, 6 steps) and 83 s (160 k-points, 9 steps) on 16 vCPUs (AMD EPYC).", "Our DFT code, r²SCAN+U single point with band energies, 4 runs (20 atoms, spin-polarised): from 19 s (48 k-points, bands at 14 k-points) to 73 s (160 k-points, bands at 152 k-points) on 16 vCPUs (AMD EPYC), summing to 3.1 min.", "Our DFT code, r²SCAN+U+SOC single point with band energies, 2 runs (20 atoms, 48 k-points): 47 s (with a search for the band edges over many further k-points) and 49 s (bands at 14 k-points) on 16 vCPUs (AMD EPYC).", "Together these used 3.9 vCPU-hours."]}}